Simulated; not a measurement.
{"formula": "KBH4", "space_group": "P4_2/nmc", "property": "lattice thermal conductivity", "of": {"temperature_K": 300}, "method": {"name": "the phonons' Boltzmann equation with three-phonon, four-phonon and isotope scattering, and wave-like tunnelling between branches, on forces from r²SCAN", "program": "The DFT code, phono3py 4.13 and FourPhonon 1.3, with our own scripts for the force constants", "known_error": "In our tests near 300 K, some in PBEsol, crystals that were too anharmonic for this method or had imaginary modes came out at 0.3 to 4 times the measured value."}, "notes": ["Wavevectors q are in the reciprocal axes of the conventional cell.", "The remaining notes are on the crystal's structure and ground state.", "The gap in r²SCAN is typically 20 to 30% too narrow, by our tests."], "caution": "Some of these results are doubtful; see the notes after them.", "structure": {"origin_choice": 2, "cell": {"a": 4.676, "c": 6.555}, "sites": [["K", "2a", 0.75, 0.25, 0.75], ["B", "2b", 0.75, 0.25, 0.25], ["H", "8g", 0.25, 0.5362, 0.6423]], "relaxed_in": "r²SCAN", "starting_structure": "a measured one, of the deuterated compound, from the Crystallography Open Database"}, "values": {"conductivity_W_per_m_K": null}, "ground_state": {"method": "r²SCAN", "program": "dft", "energy_above_hull_meV_per_atom": 0, "magnetic_order": "none"}, "notes_on_the_results": {"notes": ["The conductivity isn't settled, since the calculation gives its phonons a mean width of 30.2% of their frequencies, counting none as over 100%, which is too wide for the method, whose limit is 8%. That width may be the method's error, since the crystal has stiff bonds, with phonons up to 2410 cm⁻¹, and where such bonds swing, as in a molecular ion, this method can overstate four-phonon scattering. Without four-phonon scattering, whose calculated rates are unsure once they are so high, the mean width would be 2.9%. The fitted force constants give no imaginary phonon.", "The solution itself came to 3.31 W/(m K), as a mean over directions. That and the figures below may be far off, and count as no values. In our tests, crystals that were too anharmonic mostly came out at 0.4 to 0.9 times their measured conductivities, but CuI at 4 times. The force constants were fitted to the forces in 76 randomly displaced supercells, with Born charges found by perturbation theory with r²SCAN.", "By direction, the solution came to 3.31 W/(m K) in the plane of a and b, and 3.30 along c.", "The heat capacity is 1.66 MJ/(m³ K). In displacements as large as classical thermal motion's, the cubic forces are 20% of the harmonic ones. The strongest bonds set that figure, which says little of a loosely held atom. Over all the modes, most of which carry little heat, the phonons' widths are on average 30.2% of their frequencies, and would be 2.9% without four-phonon scattering. Four-phonon collisions make 27% of the scattering of those that carry the heat.", "Half of the heat is carried by phonons below 56 cm⁻¹, and nine tenths below 102, in a spectrum that reaches 2410 and whose widest gap runs from 1263 to 2351. Half is carried by free paths of over 15 nm, in modes that hold 1.8% of the heat capacity. Half is carried by phonons that are faster than 2.3 km/s, and half by those that live longer than 5.0 ps. These medians follow whichever modes still carry the heat, so more scattering can raise them.", "By frequency, in steps of 20 cm⁻¹ from zero, the shares of the heat are 15, 16, 22, 25, 12, 4 and 4%, with 2% above 140. By branch, counted from the lowest at each wavevector, the first 6 carry 44, 24, 16, 4, 8 and 2%, and the other 30 together 2%.", "These are the 8 modes with the largest shares of the heat on this mesh of 847 wavevectors, each with its number of equivalent wavevectors, its frequency, speed and lifetime, and their joint share: branch 1 at q = (1/11, 0, 0), ×4, 14 cm⁻¹, 2.2 km/s, 120 ps, 5.7%; branch 1 at q = (1/11, 1/11, 0), ×4, 19 cm⁻¹, 2.1 km/s, 88 ps, 3.3%; branch 1 at q = (0, 0, 1/7), ×2, 16 cm⁻¹, 2.1 km/s, 110 ps, 2.9%; branch 2 at q = (0, 0, 1/7), ×2, 16 cm⁻¹, 2.1 km/s, 110 ps, 2.9%; branch 1 at q = (1/11, 1/11, 1/7), ×8, 29 cm⁻¹, 2.5 km/s, 29 ps, 2.9%; branch 3 at q = (1/11, 0, 1/7), ×8, 46 cm⁻¹, 4.9 km/s, 6.0 ps, 2.6%; branch 2 at q = (1/11, 1/11, 0), ×4, 25 cm⁻¹, 2.5 km/s, 46 ps, 2.5%; branch 3 at q = (1/11, 0, 0), ×4, 32 cm⁻¹, 4.9 km/s, 9.5 ps, 2.2%. The modes nearest Γ also stand for the longer waves that the mesh misses, so their shares, and those of the lowest frequencies, depend on the mesh. The four-phonon rates are sampled at random, so the lifetime and share of a mode that is scattered mostly that way can be far off.", "It would be 34% higher without four-phonon scattering, the same with one isotope of each element, and 1% lower by relaxation times, which treat every collision as resisting the flow. Tunnelling between modes gives 26% of it, or 0.85 W/(m K), which is left out of the shares of the heat above. Our own correction for the longest sound waves, which phono3py's mesh samples poorly, gives 9% of the conductivity. In grains of 100 nm, whose walls scatter every phonon, it is 2.68 W/(m K), or 81% as much. That includes 0.85 W/(m K) of tunnelling, which was calculated again with the walls' scattering added to the modes' widths. Of the heat in those grains, tunnelling aside, half is carried below 67 cm⁻¹ and nine tenths below 114, and the lowest three branches carry 79%. Tunnelling isn't calculated again for the mean values without four-phonon scattering and with one isotope of each element, but is held at 0.85 W/(m K).", "By the fitted force constants, the lowest optical mode at Γ is 76 cm⁻¹, moving the atoms mostly perpendicular to c, with 84% of its kinetic energy on K and 12% on B; and the lowest mode of the waves that double the cell, at Z, is 46 cm⁻¹, moving the atoms mostly perpendicular to c, with 75% of its kinetic energy on K and 18% on B. A mode can be low because its atoms are heavy, so these shares needn't show which atom is held most loosely.", "At 300 K its phonons are strongly damped. Heat then also shifts their frequencies, which is left out, and can change the value by a third or more. The widths and the four-phonon share may be too high, and the conductivity too low, since the crystal has stiff bonds, with phonons up to 2410 cm⁻¹, and where such bonds swing, as in a molecular ion, this method can overstate four-phonon scattering. Hydrogen's zero-point motion is large, and its effect on the force constants is left out. In our test, r²SCAN gave LiH 1.5 times its measured conductivity, and NaH 3 times a pressed pellet's.", "A separate calculation of its harmonic spectrum, by frozen waves, found no imaginary mode at its own wavevectors."]}, "run_times": {"this_property": ["Drawing of randomly displaced supercells: 2 s on 4 vCPUs (AMD EPYC).", "r²SCAN single point, 62 runs: from 5 s (60 atoms, 2×2×2 k-mesh) to 12 s (60 atoms, 3×3×3 k-mesh) on 16 vCPUs (AMD EPYC), summing to 7.0 min.", "r²SCAN single point, 18 runs: from 9 s to 14 s (both of those: 36 atoms, 18 k-points) on 4 vCPUs (AMD EPYC), summing to 3.5 min.", "r²SCAN DFPT permittivity and Born charges with their ground state (12 atoms, 64 k-points, further k-points of its own for the field's response): 12 s on 4 vCPUs (AMD EPYC).", "phono3py and FourPhonon, phonon Boltzmann transport with three-phonon scattering and randomly sampled four-phonon processes, after a fit of force constants to given forces (12 atoms, 847 three-phonon q-points): 3.1 min on 16 vCPUs (AMD EPYC).", "Together these used 3.0 vCPU-hours."]}}